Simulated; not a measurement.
{"formula": "SrMnRuGe2", "space_group": "I-4m2", "property": "magnetic moments under pressure", "method": {"name": "r²SCAN, from cells of slightly less and more volume with the shape and atoms relaxed, at 0 K", "program": "dft", "known_error": "In our tests of r²SCAN on three strongly magnetic metals, the net moment's fall with pressure was within 12% of the measured one in two of them, but three times too small in YFe₂, and in 29 crystals whose d ln m/d ln V was 1 or more, another meta-GGA found no magnetic order in half, and typically differed by a factor of two in the rest."}, "notes": ["The remaining notes are on the crystal's structure and ground state.", "r²SCAN can give a metal moments that are too large, or that the real one lacks, and can choose the wrong order."], "structure": {"cell": {"a": 4.131, "c": 11.3}, "sites": [["Sr", "2a", 0, 0, 0], ["Mn", "2c", 0, 0.5, 0.25], ["Ru", "2d", 0, 0.5, 0.75], ["Ge", "4e", 0, 0, 0.3713]], "relaxed_in": "r²SCAN", "starting_structure": "a calculated one from the Alexandria database"}, "values": {"log_moment_slope_with_log_volume": 0.56, "hydrostatic_bulk_modulus_GPa": 74.5}, "ground_state": {"method": "r²SCAN", "program": "dft", "energy_above_hull_meV_per_atom": 33, "magnetic_order": "ferromagnetic"}, "notes_on_the_results": {"notes": ["With 2% less and more volume (steps of 0.02 in ln V), and the shape and atoms relaxed, in the same magnetic order, the pressure changes by +1.59 and −1.39 GPa, which is a bulk modulus of 74.5 GPa. Each 1% of volume changes a by 0.23% and c by 0.55%.", "The integral of the spin density's size, which is 0.89 μB per atom, changes by −1.15% when squeezed and by +1.08% when stretched, so d ln m/d ln V is 0.56. The net moment changes by −0.019 and +0.014 μB per formula unit."]}, "run_times": {"this_property": ["r²SCAN relaxation in a fixed cell, 7 runs (5 atoms, 864 k-points, spin-polarised): from 9 s (1 step) to 17 s (3 steps) on 16 vCPUs (AMD EPYC), summing to 1.7 min."]}}